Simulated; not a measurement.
{"formula": "Ag2Ga2GeO6", "space_group": "C2/m", "property": "Seebeck coefficient against doping and temperature", "of": {"carriers": "holes"}, "method": {"name": "Boltzmann equation at a constant relaxation time, on HSE06's bands with spin–orbit coupling, as our own script fitted them to its levels and r²SCAN's", "program": "The DFT code and BoltzTraP2 26.3.1", "known_error": "In our only tests with gaps over 1 eV in r²SCAN, on three oxides and TiCoSb, whose gaps reach 2.2 eV, it fell short of all 14 measured coefficients, typically by a third."}, "notes": ["BoltzTraP2 interpolated the bands from 261 k-points that symmetry leaves distinct, and misses further points near the edges by about 1 meV.", "Each mass is that of one parabolic band with as many holes and the same conductivity or Seebeck coefficient.", "The values without an axis are for grains of all orientations side by side. In so low a symmetry the axes are the conductivity's principal ones, which are found anew at each doping and temperature.", "While one sign of carrier conducts, the coefficient depends on how the relaxation time changes with energy, and not on its length. The second set of values has scattering in proportion to the density of states, which in doped crystals missed measurements by more, nearly always falling short, and sometimes had the wrong sign.", "The highest power factor is sought among the dopings of 10¹⁷ to 10²¹ per cm³ that give the coefficient the carriers' own sign, and leave the Fermi level within 0.5 eV of the gap.", "Doping only moves the Fermi level in the static crystal's bands, which is crude at 10²¹ per cm³. Phonon drag and polarons are left out, and whether the crystal can be so doped or so heated isn't calculated.", "The remaining notes are on the crystal's structure and ground state.", "r²SCAN puts Cu's and Ag's filled d levels too high, so such a compound's gap is typically 0.8 to 1.5 eV too narrow, and can close."], "structure": {"cell": {"a": 5.076, "b": 8.806, "c": 6.344, "beta": 101.43}, "sites": [["Ag", "4g", 0, 0.1659, 0], ["Ga", "4h", 0, 0.3377, 0.5], ["Ge", "2c", 0, 0, 0.5], ["O", "4i", 0.3538, 0, 0.6552], ["O", "8j", 0.1175, 0.1634, 0.3379]], "relaxed_in": "r²SCAN", "starting_structure": "a calculated one from the Alexandria database"}, "values": {"net_doping_per_cm3": [1e+18, 1e+19, 1e+20, 1e+21], "seebeck_coefficient_microvolt_per_K": {"300 K": [638, 440, 245, 74], "600 K": [710, 512, 314, 123], "900 K": [747, 548, 350, 155]}, "seebeck_coefficient_with_scattering_by_density_of_states_microvolt_per_K": {"300 K": [596, 399, 212, 71], "600 K": [690, 492, 297, 117], "900 K": [734, 536, 338, 147]}, "seebeck_coefficient_by_axis_microvolt_per_K": {"best conducting": {"300 K": [634, 436, 241, 71], "600 K": [705, 506, 309, 121], "900 K": [743, 545, 347, 153]}, "second": {"300 K": [642, 444, 250, 78], "600 K": [715, 517, 319, 128], "900 K": [752, 554, 355, 160]}, "third": {"300 K": [639, 441, 248, 75], "600 K": [712, 513, 316, 120], "900 K": [745, 546, 348, 149]}}, "conductivity_over_relaxation_time_1e18_per_ohm_m_s": {"300 K": [0.015, 0.15, 1.5, 14], "600 K": [0.015, 0.15, 1.5, 14], "900 K": [0.014, 0.14, 1.4, 14]}, "conductivity_over_relaxation_time_by_axis_1e18_per_ohm_m_s": {"best conducting": {"300 K": [0.021, 0.21, 2.1, 19], "600 K": [0.019, 0.19, 1.9, 18], "900 K": [0.018, 0.18, 1.8, 17]}, "second": {"300 K": [0.016, 0.16, 1.6, 16], "600 K": [0.016, 0.16, 1.6, 16], "900 K": [0.016, 0.16, 1.6, 16]}, "third": {"300 K": [0.0085, 0.085, 0.84, 8.3], "600 K": [0.0083, 0.083, 0.83, 8.0], "900 K": [0.0081, 0.081, 0.8, 7.7]}}, "fermi_level_below_the_valence_band_top_eV": {"300 K": [-0.13, -0.07, 0.0, 0.11], "600 K": [-0.31, -0.19, -0.06, 0.1], "900 K": [-0.5, -0.32, -0.14, 0.08]}, "conductivity_mass_in_electron_masses": {"300 K": [1.8, 1.8, 1.9, 2.0], "600 K": [1.9, 1.9, 1.9, 2.0], "900 K": [2.0, 2.0, 2.0, 2.1]}, "seebeck_mass_in_electron_masses": {"300 K": [3.1, 3.1, 3.0, 2.6], "600 K": [2.7, 2.7, 2.6, 2.3], "900 K": [2.4, 2.4, 2.3, 2.1]}, "highest_power_factor_over_relaxation_time_1e10_W_per_m_K2_s": {"300 K": 11, "600 K": 23, "900 K": 33}, "doping_at_that_power_factor_per_cm3": {"300 K": 3e+20, "600 K": 6e+20, "900 K": 8e+20}, "seebeck_coefficient_at_that_power_factor_microvolt_per_K": {"300 K": 154, "600 K": 166, "900 K": 171}, "gap_of_these_bands_eV": 2.43}, "ground_state": {"method": "r²SCAN", "program": "dft", "energy_above_hull_meV_per_atom": 53, "magnetic_order": "none"}, "notes_on_the_results": {"notes": ["The bands are r²SCAN's, corrected by a fit to HSE06's own levels at 42 k-points. Near the edges the fit misses a point that is left out of it by about 1 meV, on average.", "The bands have a gap of 2.43 eV, against a gap of 1.43 eV in r²SCAN with spin–orbit coupling.", "Within 0.3 eV of their top, the valence bands have maxima at a point near k = (0.14, 0, −0.3) (2 valleys). Here k is in the reciprocal axes of the conventional cell. Valleys with a barrier of under 15 meV between them count as one."]}, "run_times": {"this_property": ["r²SCAN+SOC single point with band energies, 5 runs (11 atoms, 80 k-points): from 7 s (bands at 12 k-points) to 20 s (bands at 90 k-points) on 16 vCPUs, summing to 68 s.", "Gaussian-process model of a hybrid's correction to the bands, 3 runs: 2 s each on 4 vCPUs (AMD EPYC), summing to 6 s.", "HSE06+SOC single point with band energies, 2 runs (11 atoms, 30 k-points, light settings): 40 s (bands at 12 k-points) and 45 s (bands at 18 k-points) on 16 vCPUs (AMD EPYC).", "BoltzTraP2, band interpolation and Boltzmann transport (11 atoms, 3 bands, 261 irreducible k-points): 7 s on 4 vCPUs (AMD EPYC).", "BoltzTraP2, band interpolation and search for valleys (11 atoms, 3 bands, 261 irreducible k-points): 5 s on 4 vCPUs (AMD EPYC).", "Together these used 42 vCPU-minutes."]}}